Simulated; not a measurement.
{"subject": "A step of wet etching: the Ge–H bond of GeH(GeH₃)₂–H, attacked in water by H₂O₂ with NH₃, as an oxidant, with 3 further water molecules", "context": "The cluster is a free molecule that stands for one site of germanium, with no lattice to hold it. The etchant is met in the SC-1 clean. Clusters and etchants are crossed systematically, so this needn't be a workable etch, and one step's rate isn't a film's etch rate.", "cluster_smiles": "[GeH3][GeH:1]([GeH3])[H:2]", "etchant_smiles": "[OH:3][OH:4].N", "numbered_atoms": "1 is the centre, 2 leaves it, and 3 or an atom like it attacks, and parts from 4. Protons on N, O, S and halogens are free to move, so the names are of the starting forms.", "total_charge": 0, "method": {"search": "A learned potential (OrbMol-v2), with a correction for the solvent that we fitted to DFT, searched at random for the complexes, intermediates and saddles, with protons passing directly or by way of the other molecules. It kept only paths on which the named etchant breaks the named bond, though a water may bind the centre too, and which leave the cluster's other bonds whole. So an attack by another of the molecules, on another bond or on a capping group may be faster. Most of that search ran on a quicker network that we taught to copy the potential, which then refined the lowest. All structures are closed shells, so no path by way of radicals, or of the solid's own electrons and holes, was searched.", "structures_and_vibrations": "B3LYP-D4 in PySCF, in a C-PCM continuum of water with SMD's radii (but at least 2 Å for metals), then converged the lowest candidates, followed each saddle downhill to both its ends by relaxations in short steps, and gave the vibrations, by differences of its forces. Its basis is def2-SVP on H to F, and def2-TZVP on heavier atoms without the main groups' f functions, with diffuse functions on N, chalcogens and halogens. Every structure, vibration and energy here is from DFT or beyond. ", "energies": "Final energies are single points by PySCF, in the def2-TZVPD basis with density fitting, in SMD's continuum of water at 25 °C, with SMD18's radii for Br and I and at least 2 Å for each metal. Elements past Kr have def2's scalar-relativistic core potentials, and there is no other relativity, no spin–orbit coupling and no counterpoise correction. The second continuum is C-PCM, with 1.2 times the van der Waals radii (1.32 Å for H, and at least 2.4 Å for metals) and no surface tensions. The values in a vacuum are on the same structures. There most ions with two or more negative charges don't bind their last electrons, which only the basis holds in. CCSD(T) is a composite estimate of its basis limit in a vacuum, with ωB97M-V's solvation energy added: Hartree–Fock in quadruple zeta, MP2's correlation extrapolated from triple and quadruple zeta (both by PySCF), and Psi4's DLPNO-CCSD(T) less its local MP2 in triple zeta, with its normal cut-offs, but for a tight one on pairs and looser ones on triples. The bases are jun-cc-pV(n+d)Z for H, B to F and Al to Cl, cc-pwCVnZ for the d block, and aug-cc-pwCVnZ less its highest diffuse shell for the heavier p block, with core potentials from Cu on. The d block's outer cores and the heavier p block's d shells are correlated, and other cores are frozen. On 14 small reactions of ours, the local approximation was 0.014 eV (0.6% of their mean size) from canonical CCSD(T) on average, and at most 0.04 eV (3%), and bound every complex a little too weakly. ωB97M-V was repeated in def2-QZVPPD, as a check of the basis. Psi4 repeated ωB97M-V as a second code, with PCMSolver's IEF-PCM on the same spheres, in the median of five tilings. It began from PySCF's orbitals in a small basis, and took from PySCF SMD's surface tensions and any core potentials' integrals.", "charges_and_bond_orders": "Charges, Wiberg's bond orders (both in intrinsic atomic orbitals) and frontier levels are ωB97M-V's in SMD. Atoms are numbered by their lines in that point's own structure, and angles are in degrees.", "free_energies": "A free energy adds to each method's energy the zero-point and thermal terms of a rigid rotor and harmonic oscillator, with Grimme's free-rotor entropy for soft modes, at 1 mol/L. Each state is the lowest arrangement that was found for it, with no symmetry number or entropy of conformers, so values are for one bond. Changes of conformer and of hydrogen bonds, the moves of protons away from an intermediate's centre or within the reactants' and products' complexes, and a metal's uptake of water are all taken to be fast.", "barriers_and_rates": "The barrier is the largest rise in free energy along the path, from the separate reactants, their complex, or any intermediate that is reached before that rise's top. B3LYP-D4, with estimated thermal terms, judges which minima off the path are so reached. But where such a minimum seemed deep enough to raise the barrier, and its way in lay within about 30 kJ/mol of that top, ωB97M-V at 25 °C settles it for all methods. Every method's barrier is along the path that is lowest by ωB97M-V, which needn't be its own lowest. Rates are Eyring's, with no tunnelling or recrossing. The continuum is that of pure water at 25 °C at every temperature, which is a rough stand-in for a hot or concentrated bath, and its own entropy is counted in the energy. Bringing molecules together costs a gas's entropy here, so a barrier from the separate reactants probably grows too fast with temperature, by roughly 15 kJ/mol in 100 K, and these rates give no reliable activation energy."}, "known_errors": "These calculations missed their check against measurements, in every method. On 31 measured rates of molecules in water, ωB97M-V's barriers are 13 kJ/mol (17%) off on average, which is over a hundredfold in rate. It orders 49 of 53 clearly different pairs of molecules' rates rightly, but its differences are about as far off as the measured ones are large. Against 19 etch rates of Si, Ge and their compounds, each taken as one site's barrier, it's 27 kJ/mol (30%) off, and orders only 16 of 21 clear pairs rightly, so it doesn't predict selectivities. Its 22 activation energies are 30 kJ/mol (51%) too low on average. No molecule tested an oxidation, fluoride's attack on Si, or any bond of Si or Ge but Si–O, and nothing tested HfO₂, ZrO₂, a low-k film or any III–V compound but AlN. For bonds of Ge, ωB97M-V rightly makes SiGe slower than Si in TMAH, but with a barrier 40 kJ/mol (46%) too high. That of Ge in H₂O₂ is 57 (83%) too high, which wrongly makes it slower than Si there, though it really etches far faster. In our oxidations by peroxides, ωB97M-V is on average 14 kJ/mol (about 12% of the barrier) above CCSD(T) at 100 highest saddles whose O–O is over 1.7 Å, by up to 49, but on average level with it at 292 shorter ones. So a barrier with a long O–O is probably too high, and its choice between two mechanisms with unlike O–O lengths is unreliable. The products' complex is the lowest oxidised form that was found, which may lie further steps beyond the last saddle. In our own tests, three new searches in place of the one, with an earlier and less thorough way of following them up, moved 102 barriers by 4 kJ/mol (6%) on average, 13 of them by over 10, and by at most 26. Converging and vibrating the structures again in a triple-zeta basis on every atom moved 21 smaller cases' barriers by 1.2 kJ/mol (1.4%) on average, and by at most 4. The forces leave out the grid's response. Adding it, on a finer grid, moved 34 structures' free energies by 0.3 kJ/mol on average (0.4% of a typical barrier), and by at most 3.", "separate_reactants": {"about": "The zero of every level is the cluster alone at 1 mol/L, and the etchant together with its waters at 1 mol/L, each in the continuum. That leaves out the coming together of NH₃ and H₂O₂ from a dilute bath, whose free energy is +3 kJ/mol by ωB97M-V at 1 mol/L, from three waters round each.", "cluster": {"centre": "Ge2", "centre's_charge": 0.15, "centre's_neighbours": [{"atoms": "Ge2–H7", "group": "H, which leaves", "length_ang": 1.546, "bond_order": 0.97, "charge": -0.08}, {"atoms": "Ge2–Ge1", "group": "GeH₃", "length_ang": 2.437, "bond_order": 0.99, "charge": 0.28, "angle_from_the_leaving_atom": 110}, {"atoms": "Ge2–Ge3", "group": "GeH₃", "length_ang": 2.437, "bond_order": 0.99, "charge": 0.28, "angle_from_the_leaving_atom": 110}, {"atoms": "Ge2–H8", "group": "H", "length_ang": 1.546, "bond_order": 0.97, "charge": -0.08, "angle_from_the_leaving_atom": 107}], "highest_filled_eV": -9.348, "lowest_empty_eV": 1.337}, "etchant_with_its_waters": {"molecules": "H₂O₂ + NH₃ + 3 H₂O", "highest_filled_eV": -10.094}}, "mechanism": "oxidation in one step", "lowest_path_found": [{"point": "the reactants' complex", "molecules": "Ge₃H₈ + H₂O₂ + NH₃ + 3 H₂O", "free_energy_at_25_C_kJ_per_mol": {"ωB97M-V": 23.3, "PBE0-D3(BJ)": 21.4, "r²SCAN-D4": 24.0, "LC-ωPBE-D3(BJ)": 21.3, "ωB97M-V in C-PCM": 41.4}, "energy_without_thermal_terms_by_ωB97M-V_kJ_per_mol": -30.9, "centre": "Ge2", "centre's_charge": 0.14, "centre's_neighbours": [{"atoms": "Ge2–H4", "group": "H, which leaves", "length_ang": 1.544, "bond_order": 0.97, "charge": -0.08}, {"atoms": "Ge2–Ge1", "group": "GeH₃", "length_ang": 2.436, "bond_order": 1.0, "charge": 0.27, "angle_from_the_leaving_atom": 111}, {"atoms": "Ge2–Ge3", "group": "GeH₃", "length_ang": 2.437, "bond_order": 0.99, "charge": 0.27, "angle_from_the_leaving_atom": 110}, {"atoms": "Ge2–H14", "group": "H", "length_ang": 1.547, "bond_order": 0.97, "charge": -0.07, "angle_from_the_leaving_atom": 107}], "imaginary_modes_counted_as_real_per_cm": ["26i"]}, {"point": "saddle 1", "what": "Between the two ends of its descents, Ge2–O6 forms, H4–O6 forms, Ge2–H4 breaks, O5–O6 breaks and H20 moves from N7 to O5.", "unstable_mode_per_cm": "768i", "that_mode_mostly_changes": ["H4–O6", "Ge2–H4", "O5–O6"], "free_energy_at_25_C_kJ_per_mol": {"ωB97M-V": 154.7, "PBE0-D3(BJ)": 125.7, "r²SCAN-D4": 91.6, "LC-ωPBE-D3(BJ)": 174.7, "ωB97M-V in C-PCM": 177.1}, "energy_without_thermal_terms_by_ωB97M-V_kJ_per_mol": 101.5, "centre": "Ge2", "centre's_charge": 0.17, "centre's_neighbours": [{"atoms": "Ge2–H4", "group": "H, which leaves", "length_ang": 1.654, "bond_order": 0.63, "charge": 0.06}, {"atoms": "Ge2–Ge1", "group": "GeH₃", "length_ang": 2.436, "bond_order": 0.99, "charge": 0.28, "angle_from_the_leaving_atom": 110}, {"atoms": "Ge2–Ge3", "group": "GeH₃", "length_ang": 2.438, "bond_order": 0.98, "charge": 0.29, "angle_from_the_leaving_atom": 105}, {"atoms": "Ge2–O6", "group": "O(O)", "length_ang": 2.87, "bond_order": 0.16, "charge": -0.61, "hydrogen_bonds_accepted": 2, "angle_from_the_leaving_atom": 12}, {"atoms": "Ge2–H14", "group": "H", "length_ang": 1.548, "bond_order": 0.96, "charge": -0.07, "angle_from_the_leaving_atom": 105}], "other_changing_bonds": [{"atoms": "H4–O6", "length_ang": 1.3, "bond_order": 0.32}, {"atoms": "O5–O6", "length_ang": 1.796, "bond_order": 0.61}]}, {"point": "the products' complex", "molecules": "Ge₃H₈O + NH₃ + 4 H₂O", "free_energy_at_25_C_kJ_per_mol": {"ωB97M-V": -333.4, "PBE0-D3(BJ)": -331.1, "r²SCAN-D4": -329.6, "LC-ωPBE-D3(BJ)": -335.6, "ωB97M-V in C-PCM": -316.4}, "energy_without_thermal_terms_by_ωB97M-V_kJ_per_mol": -392.1, "centre": "Ge2", "centre's_charge": 0.55, "centre's_neighbours": [{"atoms": "Ge2–H4", "group": "H(O), which leaves", "length_ang": 2.415, "bond_order": 0, "charge": 0.37}, {"atoms": "Ge2–Ge1", "group": "GeH₃", "length_ang": 2.438, "bond_order": 0.98, "charge": 0.26}, {"atoms": "Ge2–Ge3", "group": "GeH₃", "length_ang": 2.442, "bond_order": 0.96, "charge": 0.26}, {"atoms": "Ge2–O5", "group": "OH", "length_ang": 1.842, "bond_order": 0.73, "charge": -0.83, "hydrogen_bonds_accepted": 2}, {"atoms": "Ge2–H14", "group": "H", "length_ang": 1.548, "bond_order": 0.93, "charge": -0.09}]}], "barrier": {"at_25_C_kJ_per_mol": {"ωB97M-V": 154.7, "PBE0-D3(BJ)": 125.7, "r²SCAN-D4": 91.6, "LC-ωPBE-D3(BJ)": 174.7, "ωB97M-V in C-PCM": 177.1}, "range_over_the_methods_kJ_per_mol": 85.5, "that_range_as_percent_of_ωB97M-V's_barrier": 55, "by_ωB97M-V_it_runs": "from the separate reactants to saddle 1", "its_parts_by_ωB97M-V_kJ_per_mol": {"energy_in_a_vacuum": 136.5, "the_continuum": -35.0, "zero_point_energy": -2.2, "thermal_enthalpy": 0.6, "minus_T_times_entropy": 54.8}, "the_same_rise_by_the_structures'_B3LYP-D4_kJ_per_mol": 120.8, "the_same_rise_in_repeats_kJ_per_mol": {"ωB97M-V/def2-QZVPPD": 159.2, "ωB97M-V by Psi4": 154.6}}, "rates": [{"celsius": 25, "barrier_by_ωB97M-V_kJ_per_mol": 154.7, "log10_of_the_rate_per_second_with_1_mol_per_L_of_etchant_with_its_parts_together": {"ωB97M-V": -14.3, "PBE0-D3(BJ)": -9.2, "r²SCAN-D4": -3.3, "LC-ωPBE-D3(BJ)": -17.8, "ωB97M-V in C-PCM": -18.2}}, {"celsius": 80, "barrier_by_ωB97M-V_kJ_per_mol": 164.9, "log10_of_the_rate_per_second_with_1_mol_per_L_of_etchant_with_its_parts_together": {"ωB97M-V": -11.5, "PBE0-D3(BJ)": -7.2, "r²SCAN-D4": -2.2, "LC-ωPBE-D3(BJ)": -14.5, "ωB97M-V in C-PCM": -14.8}}], "net_reaction": {"about": "That bond's reaction with the neutral reagent, between separate molecules in the continuum with no explicit water, each at 1 mol/L but for water, which is pure. The path's own products may differ from these, as by taking up water. Against eight measured equilibria, ωB97M-V's net reactions are 28 kJ/mol (109%) too favourable for the four in which HF replaces a borate's OH, and 6 (47%) off on average for the rest.", "smiles": "OO + [GeH3][GeH2][GeH3] >> O + [OH][GeH]([GeH3])[GeH3]", "free_energy_at_25_C_kJ_per_mol": {"ωB97M-V": -351.1, "PBE0-D3(BJ)": -346.7, "r²SCAN-D4": -348.1, "LC-ωPBE-D3(BJ)": -351.4, "CCSD(T)": -360.8, "ωB97M-V in C-PCM": -342.4}, "energy_without_thermal_terms_by_ωB97M-V_kJ_per_mol": -367.5}, "starts_in_the_search": 8948, "doubts": ["Some of these results are doubtful; see the notes after them."], "series": ["Ge–H, with H or GeH₃ on the centre, in which what changes is the number of GeH₃ groups on the centre", "MH–H with two M′H₃ groups, in which what changes is the elements M and M′", "GeH(GeH₃)₂–H with each etchant"], "structures_ang": {"the separate cluster": ["Ge 0.078 -1.775 1.013", "Ge -0.942 0.286 0.205", "Ge 0.616 1.564 -1.163", "H 1.325 -1.458 1.865", "H -0.905 -2.591 1.881", "H 0.518 -2.656 -0.175", "H -2.202 -0.053 -0.624", "H -1.400 1.145 1.406", "H -0.028 2.865 -1.689", "H 1.074 0.728 -2.376", "H 1.867 1.945 -0.344"], "the reactants' complex": ["Ge -0.872 1.906 -1.169", "Ge -0.638 -0.067 -2.578", "Ge 1.573 -1.073 -2.380", "H -1.723 -1.110 -2.236", "O 1.150 -1.081 1.828", "O 0.742 -0.620 3.132", "N 2.463 1.008 0.868", "O -1.544 0.752 2.720", "O -0.882 -2.353 0.524", "O -2.952 -0.626 0.824", "H -0.035 3.064 -1.754", "H -2.344 2.366 -1.093", "H -0.378 1.636 0.262", "H -0.865 0.353 -4.050", "H 1.857 -2.033 -3.556", "H 2.660 0.025 -2.385", "H 1.707 -1.868 -1.066", "H 1.666 -0.271 1.438", "H -0.111 -0.132 2.951", "H 2.687 0.900 -0.124", "H 3.345 1.185 1.354", "H 1.899 1.858 0.950", "H -2.092 0.305 2.025", "H -1.288 1.597 2.318", "H -0.604 -2.456 -0.399", "H -0.133 -1.877 0.961", "H -3.061 -0.112 0.010", "H -2.227 -1.274 0.624"], "saddle 1": ["Ge -1.326 -0.835 1.985", "Ge 0.941 -1.537 1.436", "Ge 2.619 -0.495 2.865", "H 1.328 -1.068 -0.102", "O 1.128 0.485 -2.758", "O 1.114 -0.383 -1.186", "N -1.547 0.837 -2.574", "O -1.004 -1.946 -1.816", "O 0.946 1.937 0.067", "O -1.704 2.424 -0.204", "H -1.354 0.677 2.278", "H -1.815 -1.582 3.245", "H -2.308 -1.132 0.833", "H 1.062 -3.081 1.431", "H 2.457 1.038 2.802", "H 4.046 -0.859 2.404", "H 2.443 -0.945 4.331", "H 1.340 -0.283 -3.312", "H -2.036 1.217 -3.389", "H -0.497 0.774 -2.746", "H -1.725 1.433 -1.736", "H -1.862 -0.125 -2.383", "H -1.404 -2.196 -0.970", "H -0.209 -1.397 -1.561", "H 1.242 1.770 0.975", "H 1.026 1.045 -0.398", "H -0.738 2.278 -0.019", "H -2.162 1.946 0.504"], "the products' complex": ["Ge -0.035 0.170 -2.524", "Ge 0.784 -1.035 -0.568", "Ge 3.217 -1.077 -0.359", "H 0.678 -0.265 1.718", "O 0.133 -0.095 0.876", "O -2.597 -0.174 0.947", "N 1.620 -0.526 3.091", "O -0.128 2.539 0.317", "O -2.782 2.317 -0.357", "O -3.112 -2.000 -1.049", "H 0.633 1.557 -2.607", "H 0.313 -0.623 -3.800", "H -1.564 0.360 -2.459", "H 0.171 -2.452 -0.466", "H 3.742 0.361 -0.177", "H 3.852 -1.678 -1.629", "H 3.657 -1.919 0.857", "H -1.609 -0.190 1.003", "H -2.782 0.692 0.518", "H 1.170 -0.216 3.956", "H 1.843 -1.517 3.214", "H 2.514 -0.032 3.031", "H 0.024 1.582 0.542", "H 0.412 2.692 -0.474", "H -1.821 2.468 -0.172", "H -2.813 2.080 -1.297", "H -2.928 -1.344 -0.330", "H -2.594 -1.676 -1.801"]}, "notes_on_the_results": {"doubts": ["The structures' own method gives a barrier 34 kJ/mol lower, so ωB97M-V's own saddle may lie elsewhere."]}, "run_times": ["search by a learned potential (OrbMol-v2) plus a model of solvation (28 atoms): 805 s on 32 vCPUs (AMD EPYC).", "convergence of saddles, with the descents to their ends, by B3LYP-D4 in C-PCM water, in PySCF (28 atoms): 883 s on 8 vCPUs (AMD EPYC).", "relaxation of the lowest candidates by B3LYP-D4 in C-PCM water, in PySCF, 2 runs (28 atoms): 511 to 1,049 s each on 8 vCPUs (AMD EPYC).", "vibrations by B3LYP-D4 in C-PCM water, in PySCF, 3 runs (28 atoms): 731 to 858 s each on 32 vCPUs (AMD EPYC, Intel Xeon).", "search by a learned potential (OrbMol-v2) plus a model of solvation, 3 runs (11 to 17 atoms): 18 to 508 s each on 16 vCPUs (AMD EPYC).", "relaxation of the lowest candidates by B3LYP-D4 in C-PCM water, in PySCF, 5 runs (3 to 17 atoms): 17 to 174 s each on 4 vCPUs (AMD EPYC).", "vibrations by B3LYP-D4 in C-PCM water, in PySCF, 3 runs (3 to 11 atoms): 7 to 227 s each on 4 vCPUs (AMD EPYC).", "vibrations by B3LYP-D4 in C-PCM water, in PySCF, 2 runs (12 to 17 atoms): 131 to 214 s each on 16 vCPUs (AMD EPYC, Intel Xeon).", "search by a learned potential (OrbMol-v2) plus a model of solvation, 2 runs (3 to 4 atoms): 10 to 60 s each on 4 vCPUs (AMD EPYC).", "def2-TZVPD single points in PySCF, in four functionals in SMD water, and in ωB97M-V also in C-PCM and a vacuum, 8 runs (3 to 28 atoms): 18 to 1,363 s each on 4 vCPUs (AMD EPYC, Intel Xeon).", "ωB97M-V/def2-QZVPPD single point in SMD water, in PySCF, 3 runs (28 atoms): 275 to 531 s each on 16 vCPUs (AMD EPYC).", "ωB97M-V/def2-QZVPPD single point in SMD water, in PySCF, 2 runs (11 to 17 atoms): 71 to 157 s each on 4 vCPUs (AMD EPYC, Intel Xeon)."]}